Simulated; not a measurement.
{"material": "amorphous SiO₂/largely crystalline HfO₂ with an oxide layer of 75% Mg and 25% Pr", "family": "dipole layers between amorphous silica and largely crystalline hafnia", "design": {"dopant": "Mg", "codopant": "Pr", "share": 25}, "added_cations_1e14_per_cm2": {"Mg": 5.44, "Pr": 1.81}, "method": "Learned potentials made this structure. NEP89 quenched the two films, and PET-MAD relaxed them, and then, with every mass set to 25 u, melted the middle of the stack at 5000 K, held it at 3200 K for 4.5 ps, cooled it to 1400 K in 9 ps and then to 100 K, and relaxed it. r²SCAN in our DFT code at 500 eV (PAW, Γ point, dipole correction) then relaxed it for up to 12 steps, towards 0.12 eV/Å. Atoms tagged 0 stayed where the potentials put them, and those tagged 2 moved as one body. The undoped stacks' and crystalline oxides' values were calculated beforehand in our DFT code, with the same PAW files. A threshold shift is the vacuum step of a blank, which is the same stack with a layer of HfO₂, less this stack's. The learned potential is poor for open 4f shells, so it melted La in place of Pr, and only the DFT relaxation tells the two apart. There Pr is trivalent, with its 4f electrons held in the core, so their levels are left out of the gap.", "check_against_measurements": "This method missed its check: for six elements, differences between mean shifts were 0.32 V off, where 0.25 was allowed and predicting no change gives 0.44. That supports a large change's direction, and not its size. The other quantities are unchecked. No measured shift was compared for Pr.", "limits": "There is no silicon channel, gate metal or fixed charge, and the layer was put at the interface by hand. The potentials have no explicit long-range electrostatics. PET-MAD's energies favour large dipoles more than r²SCAN's do, so it probably exaggerates differences between layers. The slab's free faces can set its gap. The melt's height is fixed by an assumed volume for each oxide, which the added thickness mostly repeats.", "note": "This is one small glass. Its step scatters from glass to glass by 0.6 to 1.2 V, depending on the layer, so only the mean of many is a prediction. A state's shares are as our DFT code divides it among the atoms, and another division would give other shares.", "caution": "Some of these results are doubtful; see the notes after them.", "zero_of_the_shifts": "The blank only adds HfO₂ to HfO₂, which should shift nothing, yet its vacuum step lies 0.26 ± 0.05 V from that of the stack with no layer, for an unknown cause. So the zero of these shifts is unsure by about that much, and those from the blank were mostly more negative than the measured ones.", "threshold_shift_of_all_cells_V": {"mean": -0.412, "standard_error": 0.072, "cells": 128, "mean_from_the_stack_with_no_layer": -0.147}, "r2SCAN": {"vacuum_step_hafnia_less_silica_eV": -1.403, "slab_gap_eV": 4.028, "highest_filled_state_shares": {"O": 0.95, "Si": 0.03, "Hf": 0.01, "Mg": 0.01, "Pr": 0.01}, "lowest_empty_state_shares": {"O": 0.4, "Si": 0.0, "Hf": 0.6, "Mg": 0.0, "Pr": 0.0}, "threshold_shift_V": 0.107, "largest_force_left_eV_per_angstrom": 0.115, "dopants": {"Mg": {"effective_coordination_number": 3.97, "oxygen_bond_angstrom": 1.979, "share_of_its_oxygens_on_Si": 0.67, "share_of_its_oxygens_on_Hf": 0.39}, "Pr": {"effective_coordination_number": 6.71, "oxygen_bond_angstrom": 2.485, "share_of_its_oxygens_on_Si": 0.73, "share_of_its_oxygens_on_Hf": 0.53}}, "Si_O_Si_bridges": 39, "oxygens_on_one_Si": 18, "O_O_bonds": 0}, "structure_from_the_learned_potentials": {"cell_angstrom": [10.5, 10.5, 28.0], "elements": "O O Si O O O O Si O O O Si O O O Si O Si Si O O O O O O O Si O Si Si O O O Si O O Si O Si O Si O O O O Si O O Si O Si O O O O Si O O Si O O Si Si O O Si Si O Si Si O O O O Hf O O O O O O O O O Hf Hf O Hf Hf O O Hf O Hf O O O Hf O Hf Hf O O O O O O Hf Hf O O O Hf Hf O O Hf O Hf O O Hf O O O Hf O O O O Hf Hf O Hf O O O Hf O O O O Hf Hf O Mg Pr O Mg O O O O Mg O O Mg Mg Pr O Mg", "tags": "10001001100001100100101100100110101011111001100111110011100001001111001122121112221222121112211211212121222122111212121122221221111222112111212111111111111111111", "positions_angstrom": [[6.435, 9.237, 9.685], [10.329, 9.98, 5.288], [3.38, 1.358, 5.991], [6.757, 5.049, 8.184], [0.774, 9.382, 9.786], [6.169, 8.656, 5.487], [4.841, 9.188, 7.67], [2.14, 0.096, 13.319], [1.811, 5.687, 14.054], [3.032, 5.545, 5.062], [8.821, 7.913, 5.363], [7.364, 7.682, 6.031], [7.902, 3.769, 6.216], [7.886, 7.226, 10.158], [3.1, 2.232, 10.204], [0.332, 0.782, 6.106], [10.494, 8.426, 7.396], [4.128, 2.091, 9.002], [10.331, 9.633, 8.485], [9.469, 2.91, 8.212], [9.18, 4.05, 10.694], [4.723, 3.605, 8.812], [4.525, 6.195, 9.384], [4.971, 0.768, 9.477], [10.488, 4.592, 6.507], [1.016, 7.548, 5.097], [10.182, 3.484, 9.549], [3.54, 8.05, 5.725], [9.413, 3.357, 6.651], [4.181, 7.231, 10.632], [8.832, 10.451, 14.499], [0.295, 0.471, 7.709], [0.528, 2.253, 10.196], [10.304, 8.426, 5.766], [5.515, 7.33, 11.591], [1.853, 0.997, 5.67], [0.44, 8.948, 11.329], [7.73, 6.704, 12.713], [1.838, 2.48, 11.132], [4.809, 5.215, 14.279], [9.015, 3.913, 12.37], [9.912, 2.078, 5.784], [6.963, 6.157, 5.727], [6.416, 5.091, 10.719], [0.762, 4.639, 8.998], [3.625, 4.202, 5.828], [1.872, 6.428, 7.228], [0.256, 7.365, 11.539], [7.686, 8.438, 9.106], [3.916, 8.748, 10.053], [5.586, 4.937, 9.312], [9.63, 2.41, 12.702], [3.558, 1.579, 7.598], [3.666, 2.724, 5.139], [1.968, 1.46, 12.399], [4.978, 9.66, 9.205], [3.686, 10.353, 13.758], [4.324, 0.111, 5.524], [2.386, 6.914, 5.744], [5.187, 4.408, 6.196], [7.48, 7.823, 7.63], [6.937, 6.559, 11.32], [4.714, 9.126, 6.068], [2.556, 3.998, 7.052], [1.189, 0.531, 14.578], [1.446, 6.923, 15.091], [4.613, 3.637, 14.67], [1.624, 9.415, 12.355], [6.7, 4.818, 6.573], [1.29, 4.928, 7.464], [9.562, 9.675, 11.776], [8.814, 9.589, 9.003], [6.396, 5.681, 22.873], [1.146, 8.435, 21.113], [3.072, 3.247, 17.636], [1.137, 5.708, 20.921], [1.161, 6.503, 16.648], [9.997, 2.491, 15.7], [7.845, 2.223, 18.142], [4.65, 8.437, 21.101], [4.648, 0.462, 20.916], [6.396, 0.431, 22.869], [6.24, 7.19, 18.543], [2.893, 5.683, 22.867], [9.898, 9.555, 21.41], [8.144, 1.718, 22.506], [2.915, 4.433, 19.3], [8.145, 6.967, 22.503], [1.151, 10.424, 18.682], [10.191, 1.313, 18.02], [4.376, 2.732, 13.405], [4.646, 1.72, 22.5], [4.644, 3.186, 21.11], [4.474, 0.271, 18.656], [6.483, 4.645, 19.256], [9.896, 8.12, 22.938], [5.881, 7.912, 15.397], [8.296, 0.378, 18.798], [6.394, 8.123, 22.925], [4.578, 6.045, 18.896], [4.645, 6.972, 22.494], [8.255, 9.934, 17.038], [6.393, 2.872, 22.934], [2.543, 1.334, 18.063], [1.142, 3.183, 21.11], [9.893, 5.678, 22.873], [8.152, 8.432, 21.113], [8.616, 0.634, 12.707], [9.891, 4.302, 21.403], [9.892, 2.87, 22.931], [10.011, 6.945, 18.686], [1.138, 3.976, 17.473], [8.203, 6.015, 18.659], [2.892, 4.303, 21.403], [9.854, 9.708, 19.377], [2.899, 8.122, 22.924], [10.107, 0.442, 15.849], [9.899, 0.43, 22.882], [9.696, 3.24, 17.57], [4.638, 4.741, 17.396], [2.893, 2.871, 22.93], [2.899, 9.555, 21.399], [8.151, 0.456, 20.925], [4.647, 5.707, 20.918], [9.757, 4.472, 19.227], [1.144, 1.719, 22.502], [2.9, 0.431, 22.867], [2.87, 6.942, 18.73], [2.801, 7.806, 14.864], [6.429, 10.004, 19.131], [6.337, 3.476, 17.565], [6.396, 4.304, 21.404], [8.142, 3.179, 21.11], [1.142, 6.969, 22.502], [0.635, 9.541, 16.968], [4.918, 2.183, 18.168], [8.143, 5.706, 20.921], [1.21, 5.826, 18.636], [3.251, 3.349, 15.614], [2.92, 9.641, 19.304], [1.141, 0.46, 20.921], [6.77, 0.671, 12.399], [6.402, 9.555, 21.399], [6.66, 8.577, 17.058], [10.482, 7.58, 14.734], [10.048, 7.826, 16.812], [1.2, 3.334, 14.14], [10.073, 5.012, 12.979], [1.315, 5.766, 11.874], [3.06, 6.675, 11.626], [1.784, 3.901, 11.842], [8.132, 4.592, 17.094], [4.855, 9.789, 16.992], [3.6, 6.494, 13.529], [5.987, 3.366, 15.567], [8.158, 7.167, 16.867], [4.203, 9.06, 15.255], [9.618, 7.002, 13.058], [7.06, 5.652, 14.771], [7.634, 4.066, 13.142], [5.024, 1.062, 12.9]]}, "structure_after_r2SCAN": {"cell_angstrom": [10.5, 10.5, 28.0], "elements": "O O Si O O O O Si O O O Si O O O Si O Si Si O O O O O O O Si O Si Si O O O Si O O Si O Si O Si O O O O Si O O Si O Si O O O O Si O O Si O O Si Si O O Si Si O Si Si O O O O Hf O O O O O O O O O Hf Hf O Hf Hf O O Hf O Hf O O O Hf O Hf Hf O O O O O O Hf Hf O O O Hf Hf O O Hf O Hf O O Hf O O O Hf O O O O Hf Hf O Hf O O O Hf O O O O Hf Hf O Mg Pr O Mg O O O O Mg O O Mg Mg Pr O Mg", "tags": "10001001100001100100101100100110101011111001100111110011100001001111001122121112221222121112211211212121222122111212121122221221111222112111212111111111111111111", "positions_angstrom": [[6.442, 9.213, 9.681], [10.329, 9.98, 5.288], [3.38, 1.358, 5.991], [6.757, 5.049, 8.184], [0.805, 9.347, 9.746], [6.169, 8.656, 5.487], [4.841, 9.188, 7.67], [2.178, 0.026, 13.219], [1.849, 5.605, 13.924], [3.032, 5.545, 5.062], [8.821, 7.913, 5.363], [7.364, 7.682, 6.031], [7.902, 3.769, 6.216], [7.891, 7.202, 10.148], [3.123, 2.152, 10.182], [0.332, 0.782, 6.106], [10.494, 8.426, 7.396], [4.16, 2.081, 8.988], [10.331, 9.633, 8.485], [9.469, 2.91, 8.212], [9.199, 4.032, 10.659], [4.723, 3.605, 8.812], [4.558, 6.228, 9.324], [5.033, 0.774, 9.446], [10.488, 4.592, 6.507], [1.016, 7.548, 5.097], [10.209, 3.466, 9.531], [3.54, 8.05, 5.725], [9.413, 3.357, 6.651], [4.193, 7.241, 10.584], [8.81, 10.366, 14.354], [0.295, 0.471, 7.709], [0.543, 2.205, 10.129], [10.304, 8.426, 5.766], [5.516, 7.327, 11.563], [1.853, 0.997, 5.67], [0.467, 8.871, 11.272], [7.722, 6.643, 12.69], [1.846, 2.421, 11.074], [4.817, 5.088, 14.147], [9.015, 3.846, 12.318], [9.912, 2.078, 5.784], [6.963, 6.157, 5.727], [6.391, 5.075, 10.708], [0.784, 4.625, 8.996], [3.625, 4.202, 5.828], [1.872, 6.428, 7.228], [0.27, 7.287, 11.455], [7.696, 8.424, 9.105], [3.927, 8.772, 10.051], [5.581, 4.939, 9.296], [9.645, 2.346, 12.62], [3.558, 1.579, 7.598], [3.666, 2.724, 5.139], [1.936, 1.402, 12.34], [5.0, 9.662, 9.195], [3.742, 10.294, 13.587], [4.324, 0.111, 5.524], [2.386, 6.914, 5.744], [5.187, 4.408, 6.196], [7.48, 7.823, 7.63], [6.928, 6.534, 11.298], [4.714, 9.126, 6.068], [2.556, 3.998, 7.052], [1.252, 0.41, 14.5], [1.484, 6.845, 14.95], [4.635, 3.49, 14.441], [1.661, 9.33, 12.281], [6.7, 4.818, 6.573], [1.29, 4.928, 7.464], [9.593, 9.593, 11.719], [8.816, 9.588, 9.004], [6.403, 5.476, 22.651], [1.153, 8.23, 20.891], [3.08, 3.056, 17.392], [1.144, 5.503, 20.7], [1.18, 6.367, 16.484], [9.987, 2.332, 15.516], [7.85, 2.025, 17.928], [4.657, 8.232, 20.879], [4.655, 0.257, 20.694], [6.403, 0.226, 22.647], [6.245, 6.981, 18.332], [2.9, 5.478, 22.645], [9.905, 9.35, 21.188], [8.151, 1.513, 22.284], [2.926, 4.222, 19.073], [8.152, 6.762, 22.281], [1.169, 10.255, 18.483], [10.196, 1.142, 17.841], [4.43, 2.659, 13.124], [4.653, 1.515, 22.278], [4.651, 2.981, 20.889], [4.478, 0.096, 18.447], [6.481, 4.436, 19.042], [9.902, 7.915, 22.716], [5.89, 7.755, 15.207], [8.306, 0.186, 18.587], [6.4, 7.918, 22.703], [4.578, 5.833, 18.678], [4.652, 6.767, 22.273], [8.274, 9.724, 16.85], [6.4, 2.668, 22.712], [2.559, 1.153, 17.847], [1.148, 2.978, 20.888], [9.9, 5.473, 22.651], [8.159, 8.227, 20.891], [8.621, 0.572, 12.574], [9.898, 4.097, 21.181], [9.899, 2.666, 22.709], [9.996, 6.737, 18.493], [1.146, 3.798, 17.218], [8.192, 5.821, 18.452], [2.899, 4.098, 21.181], [9.863, 9.518, 19.162], [2.906, 7.917, 22.702], [10.123, 0.284, 15.677], [9.906, 0.225, 22.66], [9.687, 3.051, 17.366], [4.648, 4.552, 17.168], [2.9, 2.667, 22.708], [2.906, 9.35, 21.177], [8.158, 0.252, 20.703], [4.654, 5.502, 20.696], [9.775, 4.272, 19.018], [1.151, 1.514, 22.28], [2.907, 0.226, 22.645], [2.874, 6.734, 18.554], [2.837, 7.725, 14.742], [6.439, 9.795, 18.923], [6.339, 3.266, 17.348], [6.403, 4.099, 21.183], [8.149, 2.974, 20.888], [1.15, 6.764, 22.28], [0.643, 9.369, 16.794], [4.918, 2.0, 17.952], [8.15, 5.502, 20.699], [1.212, 5.627, 18.422], [3.265, 3.16, 15.365], [2.934, 9.455, 19.087], [1.148, 0.255, 20.699], [6.794, 0.534, 12.203], [6.409, 9.35, 21.178], [6.665, 8.404, 16.872], [10.526, 7.517, 14.602], [10.042, 7.673, 16.653], [1.16, 3.263, 14.028], [10.058, 4.937, 12.968], [1.344, 5.708, 11.803], [3.071, 6.635, 11.539], [1.776, 3.844, 11.768], [8.124, 4.41, 16.878], [4.893, 9.641, 16.788], [3.65, 6.408, 13.422], [5.986, 3.179, 15.359], [8.156, 6.975, 16.651], [4.258, 8.974, 15.044], [9.612, 6.949, 12.966], [7.04, 5.515, 14.681], [7.61, 3.966, 13.03], [5.044, 0.974, 12.639]]}, "notes_on_the_results": {"known_limit": "Where our DFT code holds a lanthanide's 4f shell in the core, it uses pslibrary's PAW files with an added f projector. That projector was set by agreement with VASP, so a repeat in VASP isn't wholly independent. "}, "run_times": ["melt and quench of 2 cells with the learned potential PET-MAD, 64 runs (161 atoms): 2,188 to 4,863 s each on 4 vCPUs (AMD EPYC, Intel Xeon).", "r²SCAN relaxation in our DFT code, 128 runs (161 atoms): 121 to 919 s each on 16 vCPUs (AMD EPYC, Intel Xeon).", "HSE06 single point in our DFT code, 4 runs (161 atoms): 596 to 662 s each on 16 vCPUs (AMD EPYC)."]}